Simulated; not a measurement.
{"formula": "SrSO4", "space_group": "Pnma", "property": "electronic permittivity and Born charges", "method": {"name": "HSE06 perturbation theory, with the ions held, on the structure from r²SCAN", "program": "dft", "known_error": "In our tests of HSE06 on 19 crystals without moments, the electronic permittivity was typically 2% from the measured one, and at worst 35% too low."}, "notes": ["The indices and the reflectance, at normal incidence, hold well below the gap and above the vibrations, and the polarisability is by Clausius and Mossotti's relation. A single permittivity is a mean over directions, and the single index and the reflectance follow from the mean electronic permittivity. The principal indices are listed lowest first, and the birefringence is their spread.", "Tensors have x along a and y in the plane of a and b, and a Born tensor is that of the atom at its site's listed position, with a row for each direction of the field. An element's sites are numbered in the structure's order.", "The structure's stability wasn't tested in HSE06.", "The remaining notes are on the crystal's structure and ground state.", "The gap in r²SCAN is typically 20 to 30% too narrow, by our tests."], "values": {"electronic_permittivity": 2.62, "refractive_index": 1.62, "principal_refractive_indices": [1.615, 1.616, 1.626], "birefringence": 0.011, "reflectance_below_the_gap": 0.056, "electronic_polarisability_Å3_per_formula_unit": 6.45, "electronic_permittivity_tensor": [[2.64, 0, 0], [0, 2.61, 0], [0, 0, 2.61]], "born_charges_e": [{"site": "Sr", "mean": 2.63, "tensor": [[2.71, 0, -0.25], [0, 2.54, 0], [-0.21, 0, 2.64]]}, {"site": "S", "mean": 3.49, "tensor": [[3.48, 0, 0.17], [0, 3.56, 0], [0, 0, 3.43]]}, {"site": "O1", "mean": -1.5, "tensor": [[-1.58, 0, 0.49], [0, -1.18, 0], [0.56, 0, -1.72]]}, {"site": "O2", "mean": -1.5, "tensor": [[-2.11, 0, 0.6], [0, -1.05, 0], [0.59, 0, -1.32]]}, {"site": "O3", "mean": -1.57, "tensor": [[-1.25, 0.02, -0.08], [0.02, -1.93, 0.49], [-0.02, 0.47, -1.51]]}]}, "measured": ["The measured refractive index is 1.624, for visible light polarised along b (assessed by Fleischer et al., U.S. Geological Survey Bulletin 1627, 1984). In this crystal's measurements the axes have been renamed where needed, so that a, b and c should be those of about 8.36, 5.35 and 6.87 Å. The papers and the calculated cell may name them otherwise.", "An index that is measured with visible or near-infrared light lies above its long-wavelength limit, and the more so the nearer the light is to the gap.", "Measured: refractive index 1.622 (celestine).", "Measured: refractive index 1.62 (celestite, at 589 nm, birefringent).", "Measured: size of the birefringence 0.009 (celestite, single crystal, at 589 nm).", "Measured: size of the birefringence 0.009 (celestine, at 589 nm, gamma minus alpha)."], "structure": {"cell": {"a": 8.361, "b": 5.353, "c": 6.883}, "sites": [["Sr", "4c", 0.1838, 0.25, 0.1572], ["S", "4c", 0.0629, 0.25, 0.6842], ["O", "4c", 0.1952, 0.25, 0.542], ["O", "4c", 0.4057, 0.25, 0.9095], ["O", "8d", 0.0781, 0.0249, 0.8104]], "relaxed_in": "r²SCAN", "starting_structure": "a measured one from the Crystallography Open Database"}, "ground_state": {"method": "r²SCAN", "program": "dft", "energy_above_hull_meV_per_atom": 0, "magnetic_order": "none"}, "run_times": {"this_property": ["HSE06 single point (24 atoms, 12 k-points): 11 s on 16 vCPUs (AMD EPYC).", "HSE06 DFPT permittivity and Born charges with their ground state (24 atoms, 12 k-points): 5.4 min on 16 vCPUs (AMD EPYC).", "Together these used 89 vCPU-minutes."]}}